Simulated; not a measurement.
{"formula": "YZr5Zn6", "space_group": "Immm", "property": "Bader charges", "method": {"name": "r²SCAN, with Bader's analysis of the density", "program": "our DFT code", "known_error": "In our tests on over 100 crystals, our DFT code's and VASP's mean charges of an element differed by 0.01 e in the median, and by about 0.3 e at most, in perchlorates, where our DFT code's match a calculation with all the electrons."}, "notes": ["Sites are numbered by element in the order of the structure's list, and are given only where an element's atoms differ by 0.05 e or more.", "A Bader charge is not an oxidation state: in a salt it's usually smaller, and in an alloy it also counts how the atoms share the space.", "Our own script averages the atoms' charges, and gives any maximum of the density on a bond between two like atoms of a non-metal or metalloid to those atoms.", "Electrons between the atoms, as in an electride, count as an atom's unless the density has a maximum there."], "structure": {"cell": {"a": 4.751, "b": 6.711, "c": 14.256}, "sites": [["Y", "2a", 0, 0, 0], ["Zr", "2d", 0.5, 0, 0.5], ["Zr", "4i", 0, 0, 0.3325], ["Zr", "4j", 0.5, 0, 0.1662], ["Zn", "4h", 0, 0.2389, 0.5], ["Zn", "8l", 0, 0.2554, 0.1696]], "relaxed_in": "r²SCAN", "starting_structure": "a calculated one from the Alexandria database"}, "values": {"mean_charges_e": {"Y": 1.42, "Zr": 1.09, "Zn": -1.14}, "charges_of_unlike_sites_e": {"Zr1": 1.07, "Zr2": 1.12, "Zr3": 1.06, "Zn1": -1.19, "Zn2": -1.12}, "mean_basin_volumes_Å3": {"Y": 15.8, "Zr": 17.4, "Zn": 20.8}}, "ground_state": {"method": "r²SCAN", "program": "our DFT code", "energy_above_hull_meV_per_atom": 32, "magnetic_order": "none"}, "run_times": {"this_property": ["Our DFT code, r²SCAN single point with Bader charges (12 atoms, 432 k-points): 17 s on 16 vCPUs (Intel Xeon)."]}}